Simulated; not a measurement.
{"formula": "SrMgZnSn2", "space_group": "I-4m2", "property": "electric field gradients and quadrupole couplings", "method": {"name": "r²SCAN", "program": "dft", "known_error": "In our tests on 74 crystals, 83 quadrupole couplings of various elements lay typically 10% from the measured ones, and within 25% four times in five, though small ones can be far off."}, "notes": ["The gradients are for atoms at rest. Vzz is the tensor's principal value of largest size. A coupling is the size of eQVzz/h, for the isotope's tabulated quadrupole moment Q (Stone, IAEA, INDC(NDS)-0833, 2021).", "Spin–orbit coupling is left out, which can move the gradients at and beside Sn. In our tests it moved some heavy elements' by next to nothing, and Bi's in Bi₂Se₃ by over half."], "caution": "Some of these results are doubtful; see the notes after them.", "structure": {"cell": {"a": 4.683, "c": 12.017}, "sites": [["Sr", "2a", 0, 0, 0], ["Mg", "2c", 0, 0.5, 0.25], ["Zn", "2d", 0, 0.5, 0.75], ["Sn", "4e", 0, 0, 0.3806]], "relaxed_in": "r²SCAN", "starting_structure": "a calculated one from the Alexandria database"}, "values": {"sites": {"Sr": {"Vzz_1e21_V_per_m2": 2.14, "asymmetry": 0.0, "isotope": "87Sr", "quadrupole_coupling_size_MHz": 15.8, "highest_NQR_line_MHz": 2.63}, "Mg": {"Vzz_1e21_V_per_m2": -0.7, "asymmetry": 0.0, "isotope": "25Mg", "quadrupole_coupling_size_MHz": 3.35, "highest_NQR_line_MHz": 1.01}, "Zn": {"Vzz_1e21_V_per_m2": -0.87, "asymmetry": 0.0, "Vzz_axis": "along c", "isotope": "67Zn", "quadrupole_coupling_size_MHz": 2.56, "highest_NQR_line_MHz": 0.768}, "Sn": {"Vzz_1e21_V_per_m2": -17.0, "asymmetry": 0.77}}}, "ground_state": {"method": "r²SCAN", "program": "dft", "energy_above_hull_meV_per_atom": 56, "magnetic_order": "none"}, "notes_on_the_results": {"notes": ["At Sr, Mg and Sn, a coarser mesh of k-points may change the gradient by up to a quarter, or by 0.04 × 10²¹ V/m² where it is small.", "The remaining notes are on the crystal's structure and ground state.", "The crystal lies 56 meV per atom above another structure of this formula, one from OQMD in space group P4/nmm."]}, "run_times": {"this_property": ["r²SCAN single point with electric field gradients, 2 runs (5 atoms): 35 s (1,600 k-points) and 53 s (3,087 k-points) on 4 vCPUs (Intel Xeon)."]}}